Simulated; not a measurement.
{"formula": "LaMgPt2Al", "space_group": "I-4m2", "property": "Bader charges", "method": {"name": "r²SCAN, with Bader's analysis of the density", "program": "our DFT code", "known_error": "In our tests on over 100 crystals, our DFT code's and VASP's mean charges of an element differed by 0.01 e in the median, and by about 0.3 e at most, in perchlorates, where our DFT code's match a calculation with all the electrons."}, "notes": ["A Bader charge is not an oxidation state: in a salt it's usually smaller, and in an alloy it also counts how the atoms share the space.", "Our own script averages the atoms' charges, and gives any maximum of the density on a bond between two like atoms of a non-metal or metalloid to those atoms.", "Electrons between the atoms, as in an electride, count as an atom's unless the density has a maximum there.", "The values leave out spin–orbit coupling."], "structure": {"cell": {"a": 4.143, "c": 11.843}, "sites": [["La", "2a", 0, 0, 0], ["Mg", "2c", 0, 0.5, 0.25], ["Pt", "4e", 0, 0, 0.383], ["Al", "2d", 0, 0.5, 0.75]], "relaxed_in": "r²SCAN", "starting_structure": "a calculated one from the Open Quantum Materials Database"}, "values": {"mean_charges_e": {"La": 1.65, "Mg": 1.57, "Pt": -2.43, "Al": 1.65}, "mean_basin_volumes_Å3": {"La": 21.6, "Mg": 5.7, "Pt": 32.7, "Al": 9.0}}, "ground_state": {"method": "r²SCAN", "program": "our DFT code", "energy_above_hull_meV_per_atom": 15, "magnetic_order": "none"}, "run_times": {"this_property": ["Our DFT code, r²SCAN single point with Bader charges (5 atoms, 864 k-points): 19 s on 4 vCPUs (AMD EPYC)."]}}